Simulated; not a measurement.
{"formula": "MgInMoF6", "space_group": "P-31c", "property": "electronic permittivity and Born charges", "method": {"name": "HSE06 perturbation theory, with the ions held, on the structure from r²SCAN+U (U = 2.7 eV on Mo), in its magnetic order", "program": "dft", "known_error": "In our tests of HSE06 on 15 magnetic insulators, beside four in which it gave no value or didn't finish, the electronic permittivity was typically 6% from the measured one, and no crystal's mean error was much over 10%, except in two compounds of Eu, whose values were 20 and 51% too high, but no tested crystal had a moment on a 4d or 5d metal."}, "notes": ["The indices and the reflectance, at normal incidence, hold well below the gap and above the vibrations, and the polarisability is by Clausius and Mossotti's relation. A single permittivity is a mean over directions, and the single index and the reflectance follow from the mean electronic permittivity. The principal indices are listed lowest first, and the birefringence is their spread.", "Tensors have x along a and y in the plane of a and b, and a Born tensor is that of the atom at its site's listed position, with a row for each direction of the field.", "The structure's stability wasn't tested in HSE06.", "The remaining notes are on the crystal's structure and ground state.", "The gap in r²SCAN+U may be too narrow, but a U on Mo or W can also open a gap in a crystal that is really a metal.", "r²SCAN+U can choose the wrong magnetic order, or give one to a crystal that really has none."], "caution": "The crystal's structure or ground state is in some doubt; see the notes after the results.", "values": {"electronic_permittivity": 2.46, "refractive_index": 1.57, "principal_refractive_indices": [1.566, 1.57, 1.57], "birefringence": 0.004, "reflectance_below_the_gap": 0.049, "electronic_polarisability_Å3_per_formula_unit": 11.9, "electronic_permittivity_tensor": [[2.46, 0, 0], [0, 2.46, 0], [0, 0, 2.45]], "born_charges_e": [{"site": "Mg", "mean": 2.09, "tensor": [[2.31, 0, 0], [0, 2.31, 0], [0, 0, 1.67]]}, {"site": "In", "mean": 1.73, "tensor": [[1.43, -0.09, 0], [0.09, 1.43, 0], [0, 0, 2.32]]}, {"site": "Mo", "mean": 3.2, "tensor": [[3.42, 0, 0], [0, 3.42, 0], [0, 0, 2.77]]}, {"site": "F", "mean": -1.17, "tensor": [[-1.47, -0.01, 0.52], [0.03, -0.92, -0.31], [0.56, -0.28, -1.13]]}]}, "structure": {"cell": {"a": 5.454, "c": 11.801}, "sites": [["Mg", "2c", "1/3", "2/3", 0.25], ["In", "2b", 0, 0, 0], ["Mo", "2d", "2/3", "1/3", 0.25], ["F", "12i", 0.0101, 0.3722, 0.1595]], "relaxed_in": "r²SCAN+U (U = 2.7 eV on Mo)", "starting_structure": "a calculated one from the Alexandria database"}, "ground_state": {"method": "r²SCAN+U", "program": "dft", "energy_above_hull_meV_per_atom": 72, "magnetic_order": "ferromagnetic", "kind_of_order_is_decided_in_this_method": false}, "notes_on_the_results": {"notes": ["The remaining notes are on the crystal's structure and ground state.", "The lowest calculated mixture of competing phases rests on the fitted energy of Mo, with which that metal's compounds are usually off by 0.1 eV for each of its atoms, and seldom by over 0.3. Alloys and other metal-rich compounds of Mo are left out in r²SCAN+U, and one of them might lower the mixture.", "The magnetic order is undecided, since the lowest states are too close to rank with confidence.", "The gap depends on the order: in r²SCAN+U and on the same k-points, another state, with opposed spins and no net moment, has a gap that is 0.20 eV wider."]}, "run_times": {"this_property": ["HSE06 single point (18 atoms, 12 k-points, spin-polarised): 17 s on 16 vCPUs (AMD EPYC).", "HSE06 DFPT permittivity and Born charges with their ground state (18 atoms, 12 k-points, further k-points of its own for the field's response, spin-polarised): 1.7 min on 32 vCPUs (AMD EPYC).", "Together these used 59 vCPU-minutes."]}}